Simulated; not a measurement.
{"formula": "Cs2AgPu3O12", "space_group": "R-3m", "property": "magnetic ordering temperature, exchange couplings and magnons", "method": {"name": "r²SCAN+U (U = 1 eV on Pu) fit to collinear orders' energies, with a classical Monte Carlo", "program": "The DFT code and UppASD 6.0.2", "known_error": "Our tests had too few crystals with such spins to give its error."}, "notes": ["These values belong to the calculated collinear order, which may well not be the real one, and another order would have others.", "The couplings are from the energies of collinear orders, with the relaxed crystal held. 14 runs were made, in cells of up to 36 atoms. The k-meshes have 18 to 27 points.", "The Curie–Weiss temperature is much rougher than an ordering temperature, and can have the wrong sign where couplings compete.", "With the same couplings, quantum spins S would have mean-field and Curie–Weiss temperatures (S + 1)/S times as large as these classical ones.", "With a U the couplings and magnons may still be too strong. Classical spins order too low, which can hide that in the temperature.", "The remaining notes are on the crystal's structure and ground state.", "With spin–orbit coupling a gap in r²SCAN+U is usually too narrow, so it needn't be nearer the real one than the gap without.", "r²SCAN+U can choose the wrong magnetic order, or give one to a crystal that really has none."], "caution": "Some of these results are doubtful; see the notes after them.", "values": {"curie_temperature_K": null}, "structure": {"cell": {"a": 7.974, "c": 17.782}, "sites": [["Cs", "6c", 0, 0, 0.3844], ["Ag", "3a", 0, 0, 0], ["Pu", "9d", 0.5, 0, 0.5], ["O", "18h", 0.1282, 0.8718, 0.1781], ["O", "18h", 0.1498, 0.8502, 0.9345]], "relaxed_in": "r²SCAN+U (U = 1 eV on Pu)", "starting_structure": "a calculated one from the Alexandria database"}, "ground_state": {"method": "r²SCAN+U", "program": "dft", "energy_above_hull_meV_per_atom": 66, "magnetic_order": "ferrimagnetic", "kind_of_order_is_decided_in_this_method": false}, "notes_on_the_results": {"notes": ["Because of the f moments of Pu, none of the figures below is given as a value.", "They are fitted to E = −Σ J e·e over pairs of unit vectors, so a positive J favours parallel spins. There are 7 couplings, out to 8.0 Å, which take in those of longer bonds. Of the couplings, 2 are too small to tell from none, and taken as none. The fit misses the energies by 0.01 meV per spin, where those energies span 11 meV per spin. The spins are Pu 1.0 μB, by the orders' net moments. Spin–orbit coupling is left out, and the functional describes the f moments of Pu badly, so what follows may be far from the truth.", "The chief couplings in meV, each with the first atom's number of such neighbours and how their spins lie: Pu–Pu −4.03 (4 at 3.99 Å, 67% opposed), −0.07 (4 at 6.36 Å, 67% opposed), −0.03 (4 at 6.91 Å, 67% opposed), −0.03 (2 at 7.51 Å, parallel), +0.16 (4 at 7.97 Å, parallel).", "All of one atom's couplings add up to: Pu +6.06 meV. In such a sum each counts as positive where it favours this order. In the model, parallel spins lie 11 meV per spin above this order, with the structure held.", "Cooled in UppASD, the model ends in a spiral or canted state, 1.4 meV per spin below this order. That gain is 31.2% of the cooled state's energy. In that state the Pu–Pu pairs at 3.99 Å that are parallel in this order have a mean cosine of −0.50, and the Pu–Pu pairs at 3.99 Å that are opposed in this order have a mean cosine of −0.50.", "In a classical Monte Carlo (UppASD) the cooled state orders at 5.9 K, against 34 K in mean field. That state isn't the collinear order that was calculated. In one direction its order has next to no stiffness, since its layers or chains are hardly coupled or since couplings cancel, and a lone layer or chain of such spins never quite orders. So the Monte Carlo's figure is only an estimate: the temperature at which the order spreads across the finite sample that was simulated, or across one of its layers. Whether and where the real crystal orders would depend on its anisotropy and on quantum fluctuations, which are left out. The Curie–Weiss temperature is −62 K for these classical spins. In a ferrimagnet the Curie–Weiss temperature describes only the susceptibility far above the transition, and says little about the transition itself.", "The remaining notes are on the crystal's structure and ground state.", "The ground state's moments on plutonium are the spins alone, without the orbital moments that spin–orbit coupling brings. The real moments on plutonium, and their order, may be quite different, or they may vanish.", "The magnetic order is undecided, since the lowest states are too close to rank with confidence."]}, "run_times": {"this_property": ["r²SCAN+U single point, 2 runs (18 atoms, 3×3×3 k-mesh, spin-polarised): 57 to 69 s each on 4 vCPUs (Intel Xeon).", "r²SCAN+U single point, 12 runs (36 atoms, spin-polarised): from 21 s (25 k-points) to 3.4 min (18 k-points) on 16 vCPUs, summing to 19 min.", "UppASD, classical Heisenberg Monte Carlo temperature scan with the model's ground state (3 spins and 27 couplings per cell, supercells of some thousands of spins): 35 s on 16 vCPUs (AMD EPYC).", "Together these used 5.4 vCPU-hours."]}}